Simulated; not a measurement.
{"formula": "Y2Ir4Ge3Si", "space_group": "P-4m2", "property": "electric field gradients and quadrupole couplings", "method": {"name": "r²SCAN", "program": "dft", "known_error": "These runs use's own PAW data, which differ from the ground state's."}, "notes": ["The gradients are for atoms at rest. Vzz is the tensor's principal value of largest size. A coupling is the size of eQVzz/h, for the isotope's tabulated quadrupole moment Q (Stone, IAEA, INDC(NDS)-0833, 2021). A site's number counts its element's sites in the structure's order.", "Spin–orbit coupling is left out, which can move the gradients at and beside Ir. In our tests it moved some heavy elements' by next to nothing, and Bi's in Bi₂Se₃ by over half."], "caution": "Some of these results are doubtful; see the notes after them.", "structure": {"cell": {"a": 4.175, "c": 10.013}, "sites": [["Y", "2g", 0, 0.5, 0.2549], ["Ir", "1a", 0, 0, 0], ["Ir", "1b", 0.5, 0.5, 0], ["Ir", "2g", 0, 0.5, 0.6253], ["Ge", "1c", 0.5, 0.5, 0.5], ["Ge", "2g", 0, 0.5, 0.8664], ["Si", "1d", 0, 0, 0.5]], "relaxed_in": "r²SCAN", "starting_structure": "a calculated one from the Alexandria database"}, "values": {"sites": {"Y": {"Vzz_1e21_V_per_m2": 2.41, "asymmetry": 0.25}, "Ir1": {"Vzz_1e21_V_per_m2": 9.67, "asymmetry": 0.0, "Vzz_axis": "along c", "isotope": "191Ir", "quadrupole_coupling_size_MHz": 191, "highest_NQR_line_MHz": 95.4}, "Ir2": {"Vzz_1e21_V_per_m2": 10.2, "asymmetry": 0.0, "Vzz_axis": "along c", "isotope": "191Ir", "quadrupole_coupling_size_MHz": 201, "highest_NQR_line_MHz": 101}, "Ir3": {"Vzz_1e21_V_per_m2": 2.23, "asymmetry": 0.42, "Vzz_axis": "at right angles to c", "isotope": "191Ir", "quadrupole_coupling_size_MHz": 44.1, "highest_NQR_line_MHz": 22.7}, "Ge1": {"Vzz_1e21_V_per_m2": -3.84, "asymmetry": 0.0, "isotope": "73Ge", "quadrupole_coupling_size_MHz": 18.2, "highest_NQR_line_MHz": 3.03}, "Ge2": {"Vzz_1e21_V_per_m2": -5.56, "asymmetry": 0.01, "isotope": "73Ge", "quadrupole_coupling_size_MHz": 26.4, "highest_NQR_line_MHz": 4.39}, "Si": {"Vzz_1e21_V_per_m2": -1.52, "asymmetry": 0.0}}}, "ground_state": {"method": "r²SCAN", "program": "dft", "energy_above_hull_meV_per_atom": 29, "magnetic_order": "none"}, "notes_on_the_results": {"notes": ["At Ir3, a coarser mesh of k-points changes the gradient by 17%.", "By Löwdin's projections in the DFT code, Ir1's d orbitals hold 8.11 electrons, and dxy + dx²−y² − (dxz + dyz)/2 − dz² is −0.18, with z along the axis of Vzz; Ir2's d orbitals hold 8.11 electrons, and dxy + dx²−y² − (dxz + dyz)/2 − dz² is −0.18, with z along the axis of Vzz; Ir3's d orbitals hold 8.16 electrons, and dxy + dx²−y² − (dxz + dyz)/2 − dz² is +0.01, with z along the axis of Vzz. These counts move charge from anions to cations, so they compare only between sites with like neighbours, and to about 0.03 electron. A positive imbalance makes Vzz more positive, but uneven p orbitals, which aren't counted, often outweigh it.", "The gradient at Ir1, Ir2 and Ir3 is less sure than the known error says.", "At Y, Ge1, Ge2 and Si, a coarser mesh of k-points may change the gradient by up to a quarter, or by 0.04 × 10²¹ V/m² where it is small."]}, "run_times": {"this_property": ["r²SCAN single point with electric field gradients (10 atoms, 2,250 k-points): 1.8 min on 4 vCPUs (Intel Xeon).", "r²SCAN single point with electric field gradients on a coarser k-mesh as a check (10 atoms, 1,152 k-points): 2.4 min on 4 vCPUs (Intel Xeon).", "r²SCAN single point (10 atoms, 486 k-points): 39 s on 4 vCPUs (AMD EPYC).", "Together these used 20 vCPU-minutes."]}}